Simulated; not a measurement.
{"formula": "CoS2", "space_group": "Pa-3", "property": "the elastic constants, and the bulk, shear and Young's moduli", "method": {"name": "small strains, starting from the crystal as relaxed in vdW-DF-cx", "program": "VASP 6.6.1", "run_in": "vdW-DF-cx", "as_run": ["VASP strained the relaxed crystal, in vdW-DF-cx."], "in_general": "The cell is strained slightly along each independent direction, its atoms are relaxed, and the elastic constants are read from the stresses, in the ground state's own method and magnetic order. The moduli are Hill's means for a dense polycrystal at 0 K. They say how a perfect crystal gives at first, and nothing of when it yields or breaks. Our DFT code, VASP or ABINIT gives the forces and stresses, and our own scripts fit the constants to them. Outside our DFT code they also relax the atoms, and they correct VASP's stress for its cutoff.", "caveats": ["The ground state's runs didn't search the filling of the open d or f shell, so a state of lower energy, perhaps with a gap, may have been missed."]}, "notes": ["VASP strained the relaxed crystal, in vdW-DF-cx."], "structure": {"cell": {"a": 5.435}, "sites": [["Co", "4a", 0, 0, 0], ["S", "8c", 0.3838, 0.3838, 0.3838]], "relaxed_in": "vdW-DF-cx", "starting_structure": "a measured one from the Crystallography Open Database"}, "values": {"bulk_modulus_in_GPa": 133, "shear_modulus_in_GPa": 85, "Young's_modulus_in_GPa": 211}, "notes_on_the_results": {"notes": ["Elastic constants in GPa (atoms relaxed under strains of about 2%): C₁₁ = 258, C₁₂ = 70.4, C₄₄ = 80.0.", "A polycrystal, by Hill's mean: bulk modulus 133 GPa, shear modulus 85.2 GPa, Young's modulus 211 GPa, Poisson's ratio 0.24."]}, "run_times": {"this_calculation": ["The learned potential PET-OMat, finite-difference Hessian to precondition DFT's relaxation, 3 runs (12 atoms): 8 to 9 s each on 4 vCPUs (AMD EPYC), summing to 25 s.", "VASP, vdW-DF-cx relaxation in a fixed cell for the elastic constants, 3 runs (12 atoms, 11×11×11 k-mesh, spin-polarised, 3 steps): 11 to 90 min each on 16 vCPUs, summing to 3.0 h.", "Together these used 48 vCPU-hours."]}}